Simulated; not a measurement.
{"formula": "Sc8GeTe4Se3", "space_group": "R-3m", "property": "band gap", "method": {"name": "HSE06, without phonons or spin–orbit coupling", "program": "dft", "known_error": "In our tests HSE06 closed several narrow gaps, of up to 0.3 eV, and an optical one of 0.75 eV. A zero can also be false where the real crystal has a lower symmetry."}, "notes": ["The calculation keeps the crystal's symmetry, so it could miss a gap that needs orbitals or charges to order, or atoms to pair."], "values": {"band_gap_eV": 0.0, "band_gap_with_spin_orbit_eV": null}, "structure": {"cell": {"a": 7.986, "c": 19.947}, "sites": [["Sc", "6c", 0, 0, 0.2618], ["Sc", "18h", 0.1624, 0.8376, 0.0715], ["Ge", "3a", 0, 0, 0], ["Te", "3b", 0, 0, 0.5], ["Te", "9d", 0.5, 0, 0.5], ["Se", "9e", 0.5, 0, 0]], "relaxed_in": "r²SCAN", "starting_structure": "a calculated one from the Alexandria database"}, "ground_state": {"method": "r²SCAN", "program": "dft", "energy_above_hull_meV_per_atom": 26, "band_gap_eV": 0.0, "band_gap_with_spin_orbit_eV": 0.0, "magnetic_order": "none"}, "notes_on_the_results": {"notes": ["HSE06 with spin–orbit coupling wasn't run, since so plain a metal would have no gap with it either."]}, "run_times": {"this_property": ["HSE06 single point with band energies (16 atoms, 50 k-points, bands at 8 k-points): 1.7 min on 16 vCPUs (Intel Xeon)."]}}